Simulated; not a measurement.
{"formula": "C16H18N2O9", "space_group": "P1", "property": "effective masses", "method": {"name": "r²SCAN+rVV10 without spin–orbit coupling or phonons, as the bare bands' conductivity masses, averaged over each edge's carriers at 300 K", "program": "The DFT code and BoltzTraP2 26.3.1"}, "notes": ["A carrier's mass is the harmonic mean over directions.", "The distance to the next band is the least at one k-point, among the states within 0.1 eV of the edge.", "A density-of-states mass gives the effective density of states at 300 K, and can lie under the conductivity mass where a band isn't parabolic.", "Values are capped at 50 mₑ. A heavier mass is only rough, and the interpolation's noise can make it far too light.", "Coordinates of k are in the reciprocal axes of the conventional cell.", "The remaining notes are on the crystal's structure and ground state.", "In a crystal of molecules, the gap in r²SCAN+rVV10 was typically 35 to 45% narrower than by G₀W₀ in our tests."], "values": {"electron_mass_mₑ": 6.2, "electron_masses_by_direction_mₑ": {"at 2° from a": 2.6, "at 4° from the normal to the ac plane": 10, "normal to the ab plane": "over 50"}, "electron_density_of_states_mass_mₑ": 5.4, "effective_density_of_conduction_states_at_300_K_per_cm3": 3.1e+20, "conduction_bottom_at": "zone-boundary point k = (0.5, 0, 0.5)", "distance_to_the_next_conduction_band_eV": 0.31, "hole_mass_mₑ": 4.5, "hole_masses_by_direction_mₑ": {"along a": 1.5, "at 9° from the normal to the ab plane": "over 50", "at 6° from the normal to the ac plane": "over 50"}, "hole_density_of_states_mass_mₑ": 6.5, "effective_density_of_valence_states_at_300_K_per_cm3": 4.1e+20, "valence_top_at": "zone-boundary point k = (0, 0, 0.5)", "distance_to_the_next_valence_band_eV": 0.4}, "structure": {"cell": {"a": 3.649, "b": 9.954, "c": 11.194, "alpha": 86.25, "beta": 80.11, "gamma": 83.62}, "sites": [["C", "1a", 0, 0, 0], ["C", "1a", 0.0289, 0.1307, 0.3995], ["C", "1a", 0.0626, 0.9299, 0.1076], ["C", "1a", 0.1498, 0.9443, 0.8892], ["C", "1a", 0.2667, 0.8027, 0.1046], ["C", "1a", 0.331, 0.5008, 0.5536], ["C", "1a", 0.3546, 0.7335, 0.221], ["C", "1a", 0.3522, 0.8171, 0.8856], ["C", "1a", 0.4053, 0.7455, 0.9937], ["C", "1a", 0.5282, 0.7615, 0.7672], ["C", "1a", 0.6156, 0.2947, 0.572], ["C", "1a", 0.6767, 0.3385, 0.4491], ["C", "1a", 0.7548, 0.1669, 0.611], ["C", "1a", 0.7872, 0.1363, 0.9997], ["C", "1a", 0.8866, 0.2577, 0.3603], ["C", "1a", 0.9619, 0.086, 0.5221], ["H", "1a", 0.0804, -0.0137, 0.5487], ["H", "1a", 0.112, 1.0013, 0.8057], ["H", "1a", 0.2002, 0.0641, 0.3346], ["H", "1a", 0.1584, 0.5935, 0.5768], ["H", "1a", 0.198, 0.4351, 0.0175], ["H", "1a", 0.2993, 0.4043, 0.7259], ["H", "1a", 0.3288, 0.487, 0.1346], ["H", "1a", 0.4761, 0.5278, 0.363], ["H", "1a", 0.5687, 0.6476, 0.9914], ["H", "1a", 0.5061, 0.2747, 0.1003], ["H", "1a", 0.6016, 0.8016, 0.5927], ["H", "1a", 0.595, 0.765, 0.4132], ["H", "1a", 0.7044, 0.1341, 0.7061], ["H", "1a", 0.8951, 0.3644, 0.8866], ["H", "1a", 0.895, 0.5191, 0.8456], ["H", "1a", 0.9373, 0.2928, 0.2659], ["H", "1a", 0.9961, 0.7816, 0.4267], ["H", "1a", 0.9537, 0.9739, 0.194], ["O", "1a", 0.0521, 0.4397, 0.8713], ["O", "1a", 0.3445, 0.8098, 0.308], ["O", "1a", 0.2678, 0.4077, 0.0968], ["O", "1a", 0.438, 0.6074, 0.2256], ["O", "1a", 0.4603, 0.8403, 0.6736], ["O", "1a", 0.6478, 0.1796, 0.1076], ["O", "1a", 0.7263, 0.6531, 0.7577], ["O", "1a", 0.7684, 0.7484, 0.4736], ["O", "1a", 0.7499, 0.2015, 0.9044], ["N", "1a", 0.4009, 0.4002, 0.6336], ["N", "1a", 0.492, 0.4674, 0.4424]], "relaxed_in": "r²SCAN+rVV10", "starting_structure": "a measured one from the Crystallography Open Database"}, "ground_state": {"method": "r²SCAN+rVV10", "program": "dft", "energy_above_hull_meV_per_atom": 142, "magnetic_order": "none"}, "notes_on_the_results": {"notes": ["Electrons, whose edge lies at the zone-boundary point k = (0.5, 0, 0.5): 2.59 mₑ at 2° from a, 10.4 at 4° from the normal to the ac plane and 200 normal to the ab plane, with a harmonic mean of 6.16. Their density-of-states mass, with all bands and valleys, is 5.35 mₑ. At the edge's own wavevector, the next band lies 0.41 eV higher. Among the states within 0.1 eV of the edge, that vertical distance falls to about 0.31 eV.", "Holes, whose edge lies at the zone-boundary point k = (0, 0, 0.5): 1.52 mₑ along a, 310 at 9° from the normal to the ab plane and 440 at 6° from the normal to the ac plane, with a harmonic mean of 4.53. Their density-of-states mass, with all bands and valleys, is 6.49 mₑ. At the edge's own wavevector, the next band lies 0.56 eV lower. Among the states within 0.1 eV of the edge, that vertical distance falls to about 0.40 eV.", "The remaining notes are on the crystal's structure and ground state.", "Its volume ends 8% smaller than in the measured structure from which it began. The calculation leaves out thermal and zero-point expansion."], "on_the_method": {"known_error": "We have no test on crystals of molecules or on bands as narrow as its electrons' and holes', whose masses depend strongly on the functional, and whose real carriers often hop as small polarons."}}, "run_times": {"this_property": ["r²SCAN+rVV10 single point with band energies, 4 runs (45 atoms, 24 k-points): from 21 s (bands at 74 k-points) to 83 s (bands at 320 k-points) on 16 vCPUs (AMD EPYC), summing to 4.0 min.", "BoltzTraP2, band interpolation and Boltzmann transport (45 atoms, 4 bands, 334 irreducible k-points): 3 s on 4 vCPUs (AMD EPYC).", "Together these used 63 vCPU-minutes."]}}